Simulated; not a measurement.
{"formula": "Sc5CuAl4", "space_group": "P4/mmm", "property": "Bader charges", "method": {"name": "r²SCAN, with Bader's analysis of the density", "program": "our DFT code", "known_error": "In our tests on over 100 crystals, our DFT code's and VASP's mean charges of an element differed by 0.01 e in the median, and by about 0.3 e at most, in perchlorates, where our DFT code's match a calculation with all the electrons."}, "notes": ["Sites are numbered by element in the order of the structure's list, and are given only where an element's atoms differ by 0.05 e or more.", "A Bader charge is not an oxidation state: in a salt it's usually smaller, and in an alloy it also counts how the atoms share the space.", "Our own script averages the atoms' charges, and gives any maximum of the density on a bond between two like atoms of a non-metal or metalloid to those atoms.", "Electrons between the atoms, as in an electride, count as an atom's unless the density has a maximum there."], "caution": "The crystal's structure or ground state is in some doubt; see the notes after the results.", "structure": {"cell": {"a": 3.171, "c": 18.794}, "sites": [["Sc", "1a", 0, 0, 0], ["Sc", "2g", 0, 0, 0.2063], ["Sc", "2g", 0, 0, 0.4124], ["Cu", "1d", 0.5, 0.5, 0.5], ["Al", "2h", 0.5, 0.5, 0.1035], ["Al", "2h", 0.5, 0.5, 0.3103]], "relaxed_in": "r²SCAN", "starting_structure": "a calculated one from the Alexandria database"}, "values": {"mean_charges_e": {"Sc": 1.32, "Cu": -1.43, "Al": -1.29}, "charges_of_unlike_sites_e": {"Sc1": 1.27, "Sc2": 1.28, "Sc3": 1.39}, "mean_basin_volumes_Å3": {"Sc": 12.5, "Cu": 21.6, "Al": 26.2}}, "ground_state": {"method": "r²SCAN", "program": "our DFT code", "energy_above_hull_meV_per_atom": 24, "magnetic_order": "ferrimagnetic", "kind_of_order_is_decided_in_this_method": false}, "notes_on_the_results": {"notes": ["The remaining notes are on the crystal's structure and ground state.", "The magnetic order is undecided, since the lowest states are too close to rank with confidence. DFT often gives a metal weak moments that the real one lacks, so this one's may not be real."]}, "run_times": {"this_property": ["Our DFT code, r²SCAN single point with Bader charges (10 atoms, 484 k-points, spin-polarised): 17 s on 16 vCPUs (AMD EPYC)."]}}